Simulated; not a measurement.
{"formula": "Fr2K5O2Cl3", "space_group": "I4/mmm", "property": "spin–orbit splittings at the band edges", "method": {"name": "r²SCAN with spin–orbit coupling", "program": "dft", "known_error": "In our tests on 11 semiconductors with no atom heavier than tellurium, r²SCAN's split-off energies were typically 5% under the measured ones (in Carrier and Wei, arXiv:cond-mat/0403409), while its gaps are usually too narrow, and its spin splittings have had only one test against measurement (Sakano et al., arXiv:1205.3005)."}, "notes": ["The bands, and so the gap, were made self-consistent with spin–orbit coupling, with no atom moved.", "The crystal has an inversion, which with time reversal keeps every level twofold, so no band's spins are split.", "The remaining notes are on the crystal's structure and ground state.", "Nearly all the compounds of Fr from which the hull is built are copies of like elements' compounds, so a missing competing phase is likelier than usual.", "The gap in r²SCAN+rVV10 is typically 20 to 30% too narrow, by our tests."], "values": {"r²SCAN_gap_without_the_coupling_eV": 1.42, "r²SCAN_gap_with_the_coupling_eV": 1.4, "valence_top_at": "Γ", "conduction_bottom_at": "Γ", "valence_spin_splitting_meV": 0, "valence_spin_splitting_coefficient_α_eV_Å": 0, "conduction_spin_splitting_meV": 0, "conduction_spin_splitting_coefficient_α_eV_Å": 0}, "structure": {"cell": {"a": 5.131, "c": 27.412}, "sites": [["Fr", "4e", 0, 0, 0.194], ["K", "2a", 0, 0, 0], ["K", "8g", 0, 0.5, 0.0906], ["O", "4e", 0, 0, 0.094], ["Cl", "2b", 0, 0, 0.5], ["Cl", "4e", 0, 0, 0.3336]], "relaxed_in": "r²SCAN+rVV10", "starting_structure": "a guess, made by putting other elements into another crystal's structure, with its cell estimated from like compounds, by learned potentials and a fit to DFT's volumes"}, "ground_state": {"method": "r²SCAN+rVV10", "program": "dft", "energy_above_hull_meV_per_atom": 14, "magnetic_order": "none"}, "notes_on_the_results": {"notes": ["Without the coupling, neither edge is a threefold level that lies clear of the other bands, so no split-off energy is given."]}, "run_times": {"this_property": ["r²SCAN single point, 2 runs (12 atoms): 10 s (25 k-points) and 24 s (100 k-points) on 4 vCPUs (Intel Xeon).", "r²SCAN single point with band energies, 2 runs (12 atoms, 25 k-points): 11 s (bands at 3 k-points) and 27 s (bands at 31 k-points) on 4 vCPUs (Intel Xeon).", "r²SCAN+SOC single point with band energies (12 atoms, 25 k-points, with a search for the band edges over many further k-points): 2.6 min on 16 vCPUs (Intel Xeon).", "Together these used 46 vCPU-minutes."]}}